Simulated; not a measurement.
{"formula": "Zn2CrTa2O8", "space_group": "P-1", "property": "band gap and magnetic moments under pressure", "method": {"name": "r²SCAN+U (U = 1 eV on Cr), from cells of slightly less and more volume with the shape and atoms relaxed, at 0 K", "program": "dft", "known_error": "In our tests of r²SCAN on nine mostly stiff crystals without moments, the gap's dE/d ln V was on average 1.0 eV from the measured one and its dE/dP 7 meV per GPa, though a soft crystal's error per GPa can be many times that, and those tests say nothing of a magnet's slopes."}, "notes": ["The slopes leave out spin–orbit coupling, which can change them.", "The remaining notes are on the crystal's structure and ground state.", "In our tests on oxides, the gap in r²SCAN with a U missed measured ones by 0.5 eV on average, and was about as often too wide as too narrow.", "r²SCAN+U can choose the wrong magnetic order, or give one to a crystal that really has none."], "structure": {"cell": {"a": 5.205, "b": 5.946, "c": 9.985, "alpha": 104.79, "beta": 90.94, "gamma": 91.24}, "sites": [["Zn", "2i", 0.2379, 0.0677, 0.4398], ["Zn", "2i", 0.2652, 0.6269, 0.5581], ["Cr", "2i", 0.248, 0.8578, 0.0029], ["Ta", "2i", 0.2292, 0.4708, 0.234], ["Ta", "2i", 0.2666, 0.2133, 0.7645], ["O", "2i", 0.0671, 0.7085, 0.1455], ["O", "2i", 0.067, 0.4137, 0.6388], ["O", "2i", 0.0687, 0.2149, 0.1204], ["O", "2i", 0.1347, 0.9452, 0.6128], ["O", "2i", 0.3624, 0.3454, 0.3869], ["O", "2i", 0.414, 0.052, 0.882], ["O", "2i", 0.4365, 0.7923, 0.3644], ["O", "2i", 0.4427, 0.5153, 0.8539]], "relaxed_in": "r²SCAN+U (U = 1 eV on Cr)", "starting_structure": "a calculated one from the Materials Project"}, "values": {"gap_slope_with_pressure_meV_per_GPa": -77.1, "gap_slope_with_log_volume_eV": 9.21, "least_direct_gap_slope_with_log_volume_eV": 9.07, "log_moment_slope_with_log_volume": 0.23, "hydrostatic_bulk_modulus_GPa": 119}, "ground_state": {"method": "r²SCAN+U", "program": "dft", "energy_above_hull_meV_per_atom": 73, "band_gap_eV": 1.35, "band_gap_with_spin_orbit_eV": 1.34, "magnetic_order": "antiferromagnetic"}, "notes_on_the_results": {"notes": ["With 2% less and more volume (steps of 0.02 in ln V), and the shape and atoms relaxed, in the same magnetic order, the pressure changes by +2.56 and −2.21 GPa, which is a bulk modulus of 119 GPa. Each 1% of volume changes a by 0.25%, b by 0.22% and c by 0.40%, and the angles too.", "The r²SCAN+U gap changes by −183 meV when squeezed and by +185 meV when stretched, so dE/d ln V is 9.21 eV and dE/dP is −77.1 meV per GPa.", "The least direct gap changes by −181 meV when squeezed and by +182 meV when stretched, so its dE/d ln V is 9.07 eV and its dE/dP is −76.0 meV per GPa.", "The integral of the spin density's size, which is 0.31 μB per atom, changes by −0.47% when squeezed and by +0.43% when stretched, so d ln m/d ln V is 0.23."]}, "run_times": {"this_property": ["r²SCAN+U relaxation in a fixed cell, 9 runs (26 atoms, 140 k-points, spin-polarised): from 1.7 min (4 steps) to 10 min (6 steps) on 16 vCPUs, summing to 53 min.", "r²SCAN+U single point with band energies, 3 runs (26 atoms, 140 k-points, bands at 85 k-points, spin-polarised): 55 s to 3.1 min each on 16 vCPUs, summing to 6.2 min.", "Together these used 16 vCPU-hours."]}}